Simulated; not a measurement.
{"step": "Ru(dmbd)(CO)3* → Ru(CH3C(CH2)C(CH2)CH2)(CO)3* + H*", "covered_by": "H*, 26 in the cell, or 16.1 a nm²", "abbreviations": {"dmbd": "2,3-dimethylbutadiene, C6H10"}, "face": "RuAl(100)", "about": "Part of a network of reactions for the thermal atomic layer deposition of RuAl on itself. The slab was cut from the crystal at rev-vdW-DF2's lattice (a = 2.993 Å), and is 8.8 Å thick, with its lowest 57% of atoms held and Al outermost. In rev-vdW-DF2 it had the lowest surface energy of 8 endings of 5 low-index faces that aren't polar, each in its smallest cell, at chemical potentials midway between those of the film's equilibria with its two neighbouring solids. In rev-vdW-DF2's tests of this slab with Cl, CO and an adatom, a finer k-mesh than the energies' moved an energy of adsorption by up to 0.02 eV (0.9%), a wider cell (where the site was the same) by 0.02 eV (0.9%), and more held layers by 0.02 eV (1.2%), where the percentages are of those energies' mean size.", "method": "Plane-wave PAW DFT in our DFT code. rev-vdW-DF2 made the structures and vibrations, from starts that learned potentials proposed, and r²SCAN+rVV10, optB88-vdW and RPBE are single points on those structures. optB88-vdW is close kin to rev-vdW-DF2, so their agreement shows little. RPBE has no dispersion, so it binds large fragments too weakly, to the slab and to each other. A star marks what is adsorbed. Energies are electronic, with no zero-point energy unless they say so. PET-MAD ran with D3 dispersion. The slab is Al72Ru54, with its lowest 72 atoms held, in a cell of 1.61 nm² by 27.5 Å, with a dipole correction. Its k-mesh is 2×2 shifted for structures and 3×3 for energies, which are extrapolated from a Gaussian smearing of 0.2 eV. Each energy had a search for lower electronic states. rev-vdW-DF2's also tested for a magnet, and the other methods have spin only where it found one. In a bond or a structure the slab's atoms are marked (s) and the layer's (l), and z is from the slab's highest atom under the layer alone. Atoms count as bonded within 1.22 times the sum of their covalent radii plus 0.1 Å, and hollows of different stacking aren't told apart. Wavenumbers are with the slab held still, so by the reduced mass the stretch of a bond to one of its atoms is too low, by up to about half where that atom is much the lighter. The layer is held still too, so the stretch of a heavy atom's bond to one of its light atoms can be several times too low. The layer's copies are spectators, and whatever the equation names is added to them. Every structure has that same count, which stay whole on the slab but are arranged anew, and its energy is taken against the layer alone, as its own search arranged it, which needn't be the lowest way. What is added can squeeze the spectators into the rest of a small cell, which can cost more than on a wide face at this coverage. Only a metal atom that is added, bare or in a complex, may bond to spectators, and not if one of its ligands is their like. Any other bond to one counts as another species, and so as another step. Whether such a layer would form, or last at a process's temperature, isn't tested here. Each reactant and product is at its lowest found, in a cell of its own with the whole layer. But Ru(dmbd)(CO)3* was sought by landing the free molecule, so a lower form may lie behind a barrier. A path may pass through such a form, and the values still count from the given one.", "the_layer_alone_in_rev-vdW-DF2": {"copies_by_their_bonds": {"H to 1 Ru": 15, "H to 1 Al": 11}}, "search": "The learned potential PET-MAD began 18 scans and 40 guesses with the bonds half made, tried tops in 208 further arrangements of the spectators, and refined the lowest. DFT tried 3 of its lowest paths, and a lower one may exist. Moves between sites, of the spectators too, are taken to be faster than the step.", "known_errors": ["Against 15 barriers of small molecules on Ru, Rh, Ir and NiAl, derived from measurements (three are those of functionals that match molecular beams, one of them RPBE), the mean absolute error was 0.41 eV (46% of the mean size) in rev-vdW-DF2, 0.50 (55%) in r²SCAN+rVV10, 0.35 (39%) in optB88-vdW and 0.16 (18%) in RPBE. On average rev-vdW-DF2 put the 7 from the gas 0.56 eV (77%) too low, the 5 splittings on the surface 0.29 eV (31%) too low and the 3 recombinations 0.28 eV (22%) too high. In rev-vdW-DF2, 29 differences between them of over 0.2 eV (0.87 on average) were 58% off, and 86% had the right sign. So rev-vdW-DF2 missed our pass mark (0.2 eV and 25%, with differences under 50% off and 85% right in sign). RPBE met it. Trends between faces are barely tested. No measured case had a halogen, a precursor or a large ligand, or was on Mo or a silicide.", "In all 26 whole reactions that were checked against tabulated enthalpies (of metal halides, carbonyls and RuO₄), all four methods put the way from the gaseous precursor to the film too far uphill, by a mean 1.6 to 1.9 eV a molecule (47% to 57% of the mean size). Their spread doesn't show this error, and how it's shared among the steps is unknown.", "That check is of clean faces. Among spectators only two values were checked, water's binding among O on Ru and CO's barrier to burning among O on Rh (with 0.44 of a layer, against the measured 0.5), and the mean absolute error was 0.18 eV (20% of the mean size) in rev-vdW-DF2, 0.33 (37%) in r²SCAN+rVV10, 0.18 (21%) in optB88-vdW and 0.27 (30%) in RPBE. These are too few for a pass.", "A lower arrangement may exist. A fragment that is no step's reactant has seldom had such a start.", "Of 161 random states and tops on covered faces, a search twice as long from another seed found one lower by over 0.1 eV for 29 (18%), by 1.12 eV at most, and only a higher one for 25. It found one for 1 of the 2 that had none.", "In 14 random cases with no spin in the narrower cells, VASP's r²SCAN+rVV10 gave the saddles' heights over their two ends within 0.008 eV of this program's on average (1.0% of their mean size), and 0.04 eV at worst."], "outcome": "The top is a saddle that was converged on DFT's forces, with a negative curvature along its mode. DFT relaxations from its two sides gave the structures before and after it. Those could stop at 0.05 eV/Å, so either may be a shelf and no true minimum.", "top_above_the_reactants_eV": {"covered": {"rev-vdW-DF2": 0.81, "r²SCAN+rVV10": 1.09, "optB88-vdW": 0.78, "RPBE": 0.89, "range": "0.31 eV, 35% of their mean size (0.31 eV without RPBE)"}, "clean": {"rev-vdW-DF2": 0.89, "r²SCAN+rVV10": 0.91, "optB88-vdW": 0.95, "RPBE": 1.11}}, "top_above_the_free_molecule_eV": {"covered": {"rev-vdW-DF2": -1.57, "r²SCAN+rVV10": -1.71, "optB88-vdW": -1.7, "RPBE": 0.66, "range": "2.37 eV, 168% of their mean size (0.14 eV without RPBE)", "signs": "differ, but only by RPBE's"}, "clean": {"rev-vdW-DF2": -0.51, "r²SCAN+rVV10": -0.47, "optB88-vdW": -0.64, "RPBE": 1.25}}, "rise_of_the_top_from_the_clean_face_eV": {"rev-vdW-DF2": -1.06, "r²SCAN+rVV10": -1.24, "optB88-vdW": -1.05, "RPBE": -0.58, "range": "0.66 eV, 67% of their mean size (0.19 eV without RPBE)", "signs": "agree"}, "entrance": "PET-MAD pressed the molecule through the layer onto the slab and lifted it off in several ways, and DFT relaxed only the highest point of the lowest one or two, with the height of its centre held and springs that keep its bonds from stretching far, which can raise it. A point whose layer then moved by over 0.8 Å is passed over, so the easiest way in may be lower. It lay 2.3 Å from the slab, and at -0.85 eV against the free molecule in rev-vdW-DF2. So no clear barrier over the gas was seen, but the potential may hide one further in.", "rates": {"about": "By transition-state theory, at kT/h over the highest in free energy of the top and the two sides, with no tunnelling, diffusion or count of equivalent paths. Where two fragments meet, a constant is per site, and is to be multiplied by both coverages. The adsorbate's atoms vibrate harmonically on a rigid slab, with imaginary modes and those under 50 cm⁻¹ raised to that, which understates the entropy of what is loosely bound. They leave out the layer's own vibrations and the entropy of its arrangements. The products apart have no energy here, so no rise to them is counted.", "°C": [200, 300, 400], "forward": {"rev-vdW-DF2_zero_point_change_to_the_top_eV": -0.14, "rev-vdW-DF2_prefactor_over_the_top_at_300_°C_per_s": "3.1e+12", "log10_rate_constant_per_s": {"rev-vdW-DF2": [5.4, 6.6, 7.5], "r²SCAN+rVV10": [2.3, 4.1, 5.4], "optB88-vdW": [5.6, 6.9, 7.7], "RPBE": [4.5, 5.9, 6.9], "range": [3.3, 2.8, 2.3], "range_without_RPBE": [3.3, 2.8, 2.3]}}, "from_the_gas": {"about": "Of an ideal gas that is trapped at every collision, and then either leaves or takes this step, on 15 sites a nm². It assumes a free way to where the path begins, which may be a ready hole in the layer, so the real chance may be orders of magnitude lower.", "collisions_per_site_and_s_at_10_Pa": [4900.0, 4500.0, 4100.0], "log10_chance_per_collision_if_the_way_in_is_free": {"rev-vdW-DF2": [0.0, 0.0, 0.0], "r²SCAN+rVV10": [0.0, 0.0, 0.0], "optB88-vdW": [0.0, 0.0, 0.0], "RPBE": [-13.8, -12.7, -11.9], "range": [13.8, 12.7, 11.9], "range_without_RPBE": [0.0, 0.0, 0.0]}}}, "in_rev-vdW-DF2": {"apart": {"Ru(dmbd)(CO)3*": "Ru to 1 Al; C to 1 Al; O to 1 Al (×2)", "H*": "H to 1 Ru"}, "along_the_path": {"before": {"eV_against_the_top_on_the_structures_mesh": -0.75, "parting_C6–H9_Å": 1.12, "bonded": "Ru to 1 Al; C to 1 Al; O to 1 Al (×2)"}, "top": {"eV_against_the_top_on_the_structures_mesh": 0.0, "parting_C6–H9_Å": 1.52, "bonded": "Ru to 1 Al; C to 1 Al (×2); H to 1 Al; O to 1 Al (×2)"}, "after": {"eV_against_the_top_on_the_structures_mesh": -1.28, "parting_C6–H9_Å": 2.73, "bonded": "Ru to 1 Al; C to 1 Al (×2); H to 1 Ru; O to 1 Al (×2)"}}, "at_the_top": {"bonds_to_the_slab_Å": {"Ru1–Al(s)": [2.74], "C2–Al(s)": [2.06], "C6–Al(s)": [2.3], "H9–Al(s)": [1.76], "O19–Al(s)": [1.95], "O23–Al(s)": [1.92]}, "own_bonds_Å": {"C2–C5": 1.46, "C5–C6": 1.46, "Ru1–C10": 2.36, "C5–C10": 1.45, "Ru1–C11": 2.24, "C10–C11": 1.42, "C10–C14": 1.52, "Ru1–C18": 1.86, "C18–O19": 1.22, "Ru1–C20": 1.91, "C20–O21": 1.15, "Ru1–C22": 1.85, "C22–O23": 1.21}, "bader_charge_e": -2.09, "bader_charges_e": {"Ru1": 0.43, "C2": -0.58, "C5": -0.0, "C6": -0.35, "C10": -0.06, "C11": -0.11, "C14": 0.04, "C18": 0.55, "O19": -1.32, "C20": 0.93, "O21": -1.1, "C22": 0.6, "O23": -1.31}, "work_function_eV": {"the_layer_alone": 5.49, "with_it": 5.04}, "wavenumbers_cm-1": "1270i 42 49 53 73 87 120 131 162 167 175 186 213 235 261 282 296 349 370 391 413 418 443 461 464 471 486 522 540 559 567 590 610 629 676 761 780 899 927 956 988 993 1013 1023 1041 1084 1181 1235 1316 1357 1374 1385 1421 1439 1458 1477 1524 1601 1673 2004 2805 2860 2947 3016 3025 3044 3062 3076 3144", "to_the_nearest_spectators_Å": ["H3–H(l) 1.94", "H8–H(l) 2.18", "H8–H(l) 2.19"], "structure_Å": "Ru1 0.00 0.00 2.75; C2 -2.43 -2.34 2.02; H3 -3.34 -2.96 2.07; H4 -1.60 -2.90 2.47; C5 -2.70 -1.04 2.62; C6 -3.76 -0.28 1.96; H7 -4.06 0.68 2.39; H8 -4.65 -0.93 1.81; H9 -2.90 -0.10 0.71; C10 -2.06 -0.49 3.80; C11 -0.96 -1.13 4.42; H12 -0.69 -0.80 5.42; H13 -0.73 -2.17 4.20; C14 -2.71 0.65 4.55; H15 -2.02 1.06 5.30; H16 -3.60 0.26 5.08; H17 -3.05 1.49 3.92; C18 -1.05 1.41 2.15; O19 -1.88 2.17 1.68; C20 1.33 0.86 3.81; O21 2.15 1.43 4.39; C22 1.10 -1.36 2.15; O23 1.89 -2.16 1.69; Al(s) -0.10 -0.11 0.01; Al(s) -2.24 -2.28 -0.04; Al(s) -4.37 -0.19 -0.25; Al(s) -2.20 1.96 -0.23; Al(s) 2.00 -2.26 -0.22; H(l) -4.43 -4.46 1.50; H(l) -6.37 -2.24 1.53; H(l) -4.39 -2.34 0.15"}}, "notes": ["Ru(dmbd)(CO)3* is bound differently on the clean face (Ru to 1 Al; C to 1 Al; O to 1 Al (×2)), so the two faces' values are of unlike states."], "run_times": ["a search for a fragment's layers with the learned potential PET-MAD (164 atoms): 2,407 s on 16 vCPUs (Intel Xeon).", "anneals by molecular dynamics, and relaxations with a learned potential, and not DFT (152 atoms): 103 s on one shared H100.", "relaxations with a learned potential, and not DFT (152 atoms): 1 s on one shared H100.", "rev-vdW-DF2 relaxation of a slab in our DFT code, 4 runs (152 atoms): 57 to 400 s each on 16 vCPUs (AMD EPYC, Intel Xeon).", "rev-vdW-DF2 single point on a slab in our DFT code, with a search for lower electronic states, 4 runs (152 to 175 atoms): 84 to 936 s each on 16 vCPUs (AMD EPYC, Intel Xeon).", "a search for a fragment's poses with the learned potential PET-MAD (149 atoms): 1,416 s on 16 vCPUs (AMD EPYC).", "a search for a step's saddles with the learned potential PET-MAD, 2 runs (149 to 175 atoms): 4,146 to 4,300 s each on 16 vCPUs (AMD EPYC).", "a search for a fragment's poses among spectators with the learned potential PET-MAD (175 atoms): 2,256 s on 16 vCPUs (AMD EPYC).", "rev-vdW-DF2 search for a saddle and its ends in our DFT code, with the learned potential PET-MAD choosing the steps (175 atoms): 3,473 s on 16 vCPUs (Intel Xeon).", "r²SCAN+rVV10 single point on a slab in our DFT code, with a search for lower electronic states, 2 runs (152 to 175 atoms): 183 to 621 s each on 16 vCPUs (AMD EPYC, Intel Xeon).", "optB88-vdW single point on a slab in our DFT code, with a search for lower electronic states, 2 runs (152 to 175 atoms): 80 to 135 s each on 16 vCPUs (AMD EPYC, Intel Xeon).", "RPBE single point on a slab in our DFT code, with a search for lower electronic states, 2 runs (152 to 175 atoms): 87 to 95 s each on 16 vCPUs (Intel Xeon).", "rev-vdW-DF2 force constants of an adsorbate by finite differences in our DFT code, 4 runs (175 atoms): 903 to 3,084 s each on 16 vCPUs (AMD EPYC, Intel Xeon)."]}